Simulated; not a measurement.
{"formula": "Sc2N", "space_group": "P6_3mc", "property": "magnetic moments under pressure", "method": {"name": "r²SCAN, from cells of slightly less and more volume with the shape and atoms relaxed, at 0 K", "program": "dft", "known_error": "In our tests of r²SCAN on three strongly magnetic metals, the net moment's fall with pressure was within 12% of the measured one in two of them, but three times too small in YFe₂, and in 29 crystals whose d ln m/d ln V was 1 or more, another meta-GGA found no magnetic order in half, and typically differed by a factor of two in the rest."}, "caution": "The crystal's structure or ground state is in some doubt; see the notes after the results.", "values": {"log_moment_slope_with_log_volume": 2.01, "hydrostatic_bulk_modulus_GPa": 102}, "structure": {"cell": {"a": 3.221, "c": 10.721}, "sites": [["Sc", "2a", 0, 0, 0], ["Sc", "2b", "1/3", "2/3", 0.2276], ["N", "2b", "1/3", "2/3", 0.6111]], "relaxed_in": "r²SCAN", "starting_structure": "a calculated one from the Alexandria database"}, "ground_state": {"method": "r²SCAN", "program": "dft", "energy_above_hull_meV_per_atom": 51, "magnetic_order": "antiferromagnetic"}, "notes_on_the_results": {"notes": ["With 2% less and more volume (steps of 0.02 in ln V), and the shape and atoms relaxed, in the same magnetic order, the pressure changes by +2.15 and −1.95 GPa, which is a bulk modulus of 102 GPa. Each 1% of volume changes a by 0.29% and c by 0.43%.", "The integral of the spin density's size, which is 0.35 μB per atom, changes by −3.80% when squeezed and by +4.24% when stretched, so d ln m/d ln V is 2.01.", "The remaining notes are on the crystal's structure and ground state.", "DFT often gives a metal weak moments that the real one lacks, so this one's may not be real."]}, "run_times": {"this_property": ["r²SCAN relaxation in a fixed cell, 5 runs (6 atoms, 1,125 k-points, spin-polarised): from 18 s (2 steps) to 33 s (3 steps) on 16 vCPUs (AMD EPYC), summing to 2.1 min."]}}